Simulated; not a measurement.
{"formula": "V4O3F9", "space_group": "P1", "property": "effective masses", "method": {"name": "r²SCAN+U without spin–orbit coupling or phonons, as the bare bands' conductivity masses, averaged over each edge's carriers at 300 K", "program": "The DFT code and BoltzTraP2 26.3.1"}, "notes": ["A carrier's mass is the harmonic mean over directions.", "The distance to the next band is the least at one k-point, among the states within 0.1 eV of the edge.", "A density-of-states mass is that of one band with both spins which would hold as many carriers.", "The moments are held in their order, which a real crystal may have lost at 300 K. Another order, even of nearly the same energy, can halve or double a heavy mass.", "Values are capped at 50 mₑ. A heavier mass is only rough, and the interpolation's noise can make it far too light.", "These masses can depend strongly on the U, and with the same U two codes differed by a quarter in one of our tests. Real carriers in such a crystal may hop as small polarons, which are left out.", "Coordinates of k are in the reciprocal axes of the conventional cell.", "The remaining notes are on the crystal's structure and ground state.", "In our tests on five chlorides and bromides, the gap in r²SCAN with a U was up to 1.5 eV too narrow. We have tested no fluoride, whose gap may be several eV too narrow.", "r²SCAN+U can choose the wrong magnetic order, or give one to a crystal that really has none."], "caution": "Some of these results are doubtful; see the notes after them.", "values": {"electron_mass_mₑ": 9.0, "electron_masses_by_direction_mₑ": {"along b": 3.0, "at 9° from the normal to the bc plane": "over 50", "normal to the ab plane": "over 50"}, "electron_density_of_states_mass_mₑ": 6.7, "effective_density_of_conduction_states_at_300_K_per_cm3": 4.4e+20, "conduction_bottom_at": "zone-boundary point k = (0, 0, 0.5)", "distance_to_the_next_conduction_band_of_its_spin_eV": 0.31, "distance_to_the_conduction_bottom_of_the_other_spin_eV": 0.53, "hole_mass_mₑ": 5.0, "hole_masses_by_direction_mₑ": {"at 7° from [110]": 2.3, "at 5° from [1−10]": 6.3, "normal to the ab plane": "over 50"}, "hole_density_of_states_mass_mₑ": 6.8, "effective_density_of_valence_states_at_300_K_per_cm3": 4.4e+20, "valence_top_at": "zone-boundary point k = (0, 0.5, −0.5)", "distance_to_the_next_valence_band_of_its_spin_eV": 0.03, "distance_to_the_valence_top_of_the_other_spin_eV": 0.05}, "structure": {"cell": {"a": 5.095, "b": 5.293, "c": 17.176, "alpha": 89.39, "beta": 81.5, "gamma": 61.18}, "sites": [["V", "1a", 0, 0, 0], ["V", "1a", 0.0205, 0.4969, 0.4973], ["V", "1a", 0.2963, 0.3619, 0.1223], ["V", "1a", 0.3224, 0.8676, 0.6212], ["V", "1a", 0.517, 0.7261, 0.2407], ["V", "1a", 0.5417, 0.2295, 0.747], ["V", "1a", 0.7681, 0.5902, 0.8714], ["V", "1a", 0.8086, 0.096, 0.3626], ["O", "1a", 0.1006, 0.9553, 0.2904], ["O", "1a", 0.4401, 0.5851, 0.1667], ["O", "1a", 0.4358, 0.062, 0.6651], ["O", "1a", 0.6404, 0.1911, 0.039], ["O", "1a", 0.6443, 0.3997, 0.8308], ["O", "1a", 0.6613, 0.6821, 0.5392], ["F", "1a", 0.0146, 0.8035, 0.434], ["F", "1a", 0.0214, 0.2951, 0.936], ["F", "1a", 0.0644, 0.6613, 0.0588], ["F", "1a", 0.0894, 0.1502, 0.5526], ["F", "1a", 0.1209, 0.4645, 0.7884], ["F", "1a", 0.1346, 0.1308, 0.0846], ["F", "1a", 0.1654, 0.6238, 0.5779], ["F", "1a", 0.4544, 0.7705, 0.9612], ["F", "1a", 0.46, 0.2669, 0.4514], ["F", "1a", 0.52, 0.0467, 0.1856], ["F", "1a", 0.5226, 0.532, 0.683], ["F", "1a", 0.546, 0.4298, 0.3106], ["F", "1a", 0.5572, 0.9332, 0.8145], ["F", "1a", 0.6089, 0.8944, 0.3303], ["F", "1a", 0.9482, 0.3364, 0.4079], ["F", "1a", 0.9538, 0.5152, 0.2111], ["F", "1a", 0.9582, 0.8174, 0.9113], ["F", "1a", 0.9579, 0.9953, 0.7032]], "relaxed_in": "r²SCAN+U (U = 1 eV on V)", "starting_structure": "a calculated one from the Materials Project"}, "ground_state": {"method": "r²SCAN+U", "program": "dft", "energy_above_hull_meV_per_atom": 2, "magnetic_order": "ferrimagnetic", "kind_of_order_is_decided_in_this_method": false}, "notes_on_the_results": {"notes": ["Electrons, whose edge lies at the zone-boundary point k = (0, 0, 0.5): 3.03 mₑ along b, 260 at 9° from the normal to the bc plane and over 100000 normal to the ab plane, with a harmonic mean of 8.99. Their density-of-states mass, that of one band with both spins which would hold as many carriers as all their valleys do, is 6.72 mₑ. At the edge's own wavevector, the next band of its spin lies 0.40 eV higher. Among the states within 0.1 eV of the edge, that vertical distance falls to about 0.31 eV. The other spin's edge lies about 0.53 eV higher.", "Holes, whose edge lies at the zone-boundary point k = (0, 0.5, −0.5): 2.27 mₑ at 7° from [110], 6.34 at 5° from [1−10] and over 37000 normal to the ab plane, with a harmonic mean of 5.01. Their density-of-states mass, that of one band with both spins which would hold as many carriers as all their valleys do, is 6.79 mₑ. At the edge's own wavevector, the next band of its spin lies 0.22 eV lower. Among the states within 0.1 eV of the edge, that vertical distance falls to about 0.03 eV. The other spin's edge lies about 0.05 eV lower.", "HSE06 puts the valence top at zone-boundary point k = (0.5, 0, 0.5), so the holes' masses may differ from these.", "The gap of these bands, 0.93 eV, is well under HSE06's, 2.32, but HSE06 can overstate the gaps of such compounds, so either may be the nearer.", "The remaining notes are on the crystal's structure and ground state.", "The magnetic order is undecided, since the lowest states are too close to rank with confidence."], "on_the_method": {"known_error": "We have no test on magnets or on bands as narrow as its electrons' and holes', whose masses depend strongly on the functional and the U, and whose real carriers often hop as small polarons."}}, "run_times": {"this_property": ["r²SCAN+U single point with band energies, 5 runs (32 atoms, 112 k-points, spin-polarised): from 1.8 min (bands at 303 k-points) to 6.2 min (bands at 264 k-points) on 16 vCPUs, summing to 16 min.", "BoltzTraP2, band interpolation and Boltzmann transport (32 atoms, 10 bands, 595 irreducible k-points): 10 s on 4 vCPUs (AMD EPYC).", "Together these used 4.3 vCPU-hours."]}}